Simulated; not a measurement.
{"material": "amorphous Al₂Be₂O₅ on monolayer MoS₂", "family": "amorphous insulators on monolayer channels", "design": {"channel": "MoS2", "host": "Al", "guest": "Be", "share": 0.5, "nitrogen": 0}, "what": "one periodic stack of amorphous Al₂Be₂O₅ and monolayer MoS₂, with two interfaces", "formula": "Al32Be32Mo12H8O84S24", "method": "A stack is periodic, with one perfect trigonal prismatic sheet of 12 formula units between the two faces of a film of the insulator. The film was melted and quenched alone by the learned potential PET-MAD, with every mass set to 25 u, and four hydrogens on each face, which extra anions balance (two H₂O in an oxide). Restraints kept it within 21 Å, the anions apart, and each hydrogen on an anion near its face. That potential, with D3's dispersion, laid the sheet on the film and set the stack's height. Then r²SCAN+rVV10 relaxed its atoms for up to about eight steps at Γ, and r²SCAN at one other k-point lined up the sheet and the film's middle by the potentials at their atoms. The insulator's edges are medians over 6 cells of the glass alone, which PET-MAD quenched and r²SCAN relaxed. They are from PBE0 with 1/ε∞ of exact exchange, in one snapshot of PET-MAD's zero-point and 300 K vibrations. The sheet is cut from the 2H crystal, as r²SCAN+rVV10 relaxes that. Its edges are the free sheet's in HSE06, each moved as spin–orbit coupling moves r²SCAN's. The code is our DFT code, but for the crystal, the spin–orbit shifts and the glass's ε∞, which are VASP's.", "check_against_measurements": {"summary": "This method failed its check, against 20 barriers for holes by photoemission on MoS₂ and WS₂ of one or more layers. A change of insulator was 1.31 eV off (root mean square), where 0.5 was allowed and predicting no change gives 1.28. The values were 1.0 eV off, and the worst, one each of TiO₂ and ZnO, 2.5 eV. Three changes of channel on silica were 0.95 eV off, against 0.57. Six conduction edges by internal photoemission were from 0.4 eV too low to 1.4 eV too high. These figures are from before hydrogen was tethered to the anions in the melt. The channel's gap, which the barrier for electrons subtracts, is unchecked, as are the density, the permittivity and the bonds.", "properties": {}}, "caveats": ["The barriers rest on the dipoles of the film's faces, which the potential and the assumed amount of hydrogen set, and the standard errors leave that out. The potential feels no long-range field, and nothing keeps a film unpolarised. So a stack's barriers are for the film's middle, between faces whose own can differ by 2 eV. An insulator that is grown on a sheet may meet it quite differently, and its screening of the sheet's gap isn't included.", "A stack has a gap if r²SCAN gives it over 0.3 eV at its one k-point. The others are averaged in, and the mean is unsound if they are the majority.", "By our own rule, a cell is partly crystallised if its cations' strongest Bragg peak is over half a perfect crystal's. Glassy ones have 0.15 to 0.4 of it, and some lie between.", "The hybrid's gaps of these glasses can miss those of real films by about 2 eV either way. Silica's is 9.9 eV against a measured 8.9 (Afanas'ev and Stesmans, 2000).", "The quick quench leaves defects in some films, such as molecules of water, or silicon with under four anions."], "against_photoemission": "This very pair wasn't compared. In the check's Al₂O₃ on monolayer MoS₂, the insulator's conduction edge over the channel's valence edge is 0.31 eV above one group's measured value, and the barrier for holes is 0.61 eV below one group's measured value. In the check's Al₂O₃ on multilayer MoS₂, the barrier for holes is within 0.1 eV of the median of 2 series of measurements (whose values span 0.0 eV). In the check's Al₀.₅₇Hf₀.₄₃O₁.₇₂ on multilayer MoS₂, the barrier for holes is 0.18 eV below one group's measured value. In the check's Al₀.₇₁Hf₀.₂₉O₁.₆₅ on multilayer MoS₂, the barrier for holes is 0.25 eV below one group's measured value. This design may miss by another amount.", "this_stack": {"electron_barrier_ev": 2.714, "hole_barrier_ev": 2.867, "r2scan_gap_at_one_k_point_ev": 2.073}, "mean_of_all_stacks": {"electron_barrier_ev": 2.913, "hole_barrier_ev": 2.667, "percent_with_a_gap": 100.0}, "partly_crystallised": false, "strongest_bragg_peak_of_the_cations": 0.232, "closest_pair_across_without_hydrogen": {"atoms": "S–O", "angstrom": 2.9}, "hydrogens_on_no_anion": 0, "oxygens_with_two_or_more_hydrogens": 0, "quench_ps": 14.7, "structure_from_learned_potential": {"lattice_angstrom": [[11.0, 0.0, 0.0], [-5.5, 9.526, 0.0], [0.0, 0.0, 25.048]], "sites_fractional": [["Mo", 0.1439, 0.6549, 0.0684], ["S", 0.8109, 0.3213, 0.0057], ["S", 0.8104, 0.3231, 0.1297], ["Mo", 0.3104, 0.989, 0.0687], ["S", 0.9781, 0.6561, 0.0062], ["S", 0.977, 0.6549, 0.13], ["Mo", 0.1441, 0.1546, 0.0691], ["S", 0.812, 0.8227, 0.0063], ["S", 0.8106, 0.8206, 0.1303], ["Mo", 0.31, 0.4872, 0.0676], ["S", 0.978, 0.1533, 0.0072], ["S", 0.9772, 0.1551, 0.1311], ["Mo", 0.4765, 0.8214, 0.0679], ["S", 0.1436, 0.4879, 0.0058], ["S", 0.1441, 0.4876, 0.1301], ["Mo", 0.4762, 0.321, 0.0676], ["S", 0.1443, 0.9891, 0.0066], ["S", 0.1441, 0.9885, 0.131], ["Mo", 0.6437, 0.6549, 0.0676], ["S", 0.3092, 0.3202, 0.006], ["S", 0.3115, 0.3227, 0.1303], ["Mo", 0.812, 0.9882, 0.069], ["S", 0.4767, 0.6549, 0.0055], ["S", 0.4756, 0.654, 0.1289], ["Mo", 0.6442, 0.1559, 0.0679], ["S", 0.3095, 0.8227, 0.0069], ["S", 0.3107, 0.8221, 0.1306], ["Mo", 0.81, 0.4882, 0.0676], ["S", 0.4765, 0.1542, 0.006], ["S", 0.4782, 0.1567, 0.1301], ["Mo", 0.978, 0.8225, 0.0685], ["S", 0.643, 0.4879, 0.0053], ["S", 0.6422, 0.4875, 0.1293], ["Mo", 0.9769, 0.3204, 0.0682], ["S", 0.6454, 0.9884, 0.0069], ["S", 0.6439, 0.9888, 0.13], ["Al", 0.9389, 0.1463, 0.5566], ["O", 0.057, 0.0296, 0.4583], ["Be", 0.1097, 0.0653, 0.6774], ["O", 0.635, 0.4003, 0.4245], ["O", 0.059, 0.3804, 0.7962], ["Al", 0.5274, 0.831, 0.8573], ["O", 0.3877, 0.7952, 0.8969], ["O", 0.0574, 0.9458, 0.3597], ["O", 0.6024, 0.6944, 0.2412], ["Be", 0.6613, 0.2478, 0.7831], ["O", 0.7396, 0.9654, 0.7166], ["Al", 0.4119, 0.3654, 0.5284], ["O", 0.0405, 0.1808, 0.2669], ["Al", 0.3574, 0.5896, 0.715], ["O", 0.0981, 0.1524, 0.5562], ["O", 0.7395, 0.2204, 0.8349], ["O", 0.501, 0.1556, 0.6088], ["Be", 0.4809, 0.4315, 0.6736], ["Be", 0.0008, 0.2544, 0.6565], ["Be", 0.3863, 0.8902, 0.5506], ["Al", 0.0897, 0.7725, 0.5872], ["O", 0.265, 0.0506, 0.5235], ["Be", 0.4699, 0.3118, 0.4083], ["Be", 0.1144, 0.9635, 0.4169], ["Be", 0.1871, 0.2808, 0.2848], ["Al", 0.1034, 0.3435, 0.8597], ["O", 0.5479, 0.3722, 0.7124], ["Be", 0.8782, 0.1383, 0.2769], ["O", 0.514, 0.7495, 0.7088], ["O", 0.1925, 0.5778, 0.7054], ["Be", 0.9859, 0.299, 0.3635], ["O", 0.0445, 0.6959, 0.3006], ["Al", 0.6367, 0.8528, 0.658], ["O", 0.276, 0.2879, 0.4828], ["O", 0.5183, 0.4381, 0.3007], ["O", 0.3373, 0.8355, 0.4958], ["O", 0.5357, 0.7591, 0.6007], ["O", 0.5756, 0.8097, 0.4816], ["Be", 0.191, 0.2236, 0.6046], ["Al", 0.8848, 0.399, 0.5839], ["O", 0.9878, 0.9425, 0.7129], ["Be", 0.8356, 0.8424, 0.5839], ["Al", 0.6577, 0.5763, 0.272], ["O", 0.2859, 0.8917, 0.5986], ["Be", 0.7082, 0.4011, 0.4948], ["Be", 0.7492, 0.2292, 0.3055], ["O", 0.5716, 0.358, 0.5285], ["O", 0.9682, 0.833, 0.6025], ["O", 0.6402, 0.0248, 0.6448], ["O", 0.0385, 0.4557, 0.3506], ["O", 0.5283, 0.2584, 0.8065], ["O", 0.0659, 0.2529, 0.4032], ["Al", 0.9155, 0.7821, 0.6704], ["Be", 0.2292, 0.8966, 0.4871], ["O", 0.2927, 0.708, 0.3206], ["O", 0.8419, 0.6248, 0.7105], ["O", 0.2295, 0.0483, 0.6541], ["O", 0.9579, 0.2346, 0.8945], ["Be", 0.2536, 0.9204, 0.6651], ["O", 0.4829, 0.5456, 0.5324], ["O", 0.7278, 0.2034, 0.4273], ["O", 0.4566, 0.1746, 0.3912], ["Be", 0.4532, 0.8451, 0.4593], ["Be", 0.6034, 0.6654, 0.4961], ["Al", 0.3206, 0.0867, 0.59], ["O", 0.7801, 0.396, 0.7553], ["O", 0.9872, 0.5798, 0.5738], ["Al", 0.7608, 0.5858, 0.4256], ["Be", 0.9716, 0.0202, 0.2562], ["O", 0.8138, 0.9758, 0.2599], ["O", 0.7862, 0.3224, 0.5245], ["O", 0.8931, 0.1631, 0.4912], ["Be", 0.7977, 0.2282, 0.4813], ["O", 0.771, 0.5362, 0.2385], ["Be", 0.171, 0.1179, 0.5046], ["O", 0.8304, 0.5571, 0.4846], ["Al", 0.8672, 0.9554, 0.755], ["Be", 0.9664, 0.6345, 0.515], ["Be", 0.6828, 0.823, 0.435], ["Be", 0.4708, 0.9656, 0.751], ["Be", 0.3987, 0.4265, 0.3329], ["O", 0.3804, 0.3689, 0.3895], ["O", 0.7212, 0.7379, 0.543], ["O", 0.5912, 0.4879, 0.6256], ["O", 0.7286, 0.8073, 0.785], ["Al", 0.7266, 0.4441, 0.6945], ["Al", 0.2451, 0.3692, 0.4266], ["O", 0.0698, 0.635, 0.7757], ["Be", 0.5202, 0.371, 0.7722], ["Be", 0.5686, 0.0639, 0.6026], ["O", 0.5466, 0.6797, 0.8613], ["Al", 0.3967, 0.5275, 0.834], ["O", 0.2643, 0.4267, 0.3111], ["Be", 0.7268, 0.8237, 0.2704], ["O", 0.7714, 0.3737, 0.3318], ["Al", 0.685, 0.0547, 0.3827], ["O", 0.7747, 0.739, 0.3056], ["O", 0.5502, 0.9831, 0.5518], ["O", 0.5284, 0.8934, 0.7929], ["O", 0.3268, 0.8924, 0.7188], ["O", 0.2751, 0.1973, 0.2871], ["Al", 0.9487, 0.0935, 0.4358], ["O", 0.7475, 0.7735, 0.6463], ["Al", 0.3831, 0.9905, 0.3809], ["Al", 0.2294, 0.5483, 0.3495], ["O", 0.8101, 0.6207, 0.8259], ["O", 0.9106, 0.1066, 0.795], ["Al", 0.6328, 0.8794, 0.5475], ["Al", 0.6729, 0.6522, 0.8213], ["Be", 0.2115, 0.7772, 0.3082], ["Al", 0.9336, 0.5323, 0.3352], ["O", 0.3483, 0.2725, 0.5908], ["Al", 0.5891, 0.3364, 0.597], ["O", 0.6971, 0.966, 0.8843], ["Be", 0.6097, 0.8397, 0.7558], ["O", 0.3684, 0.4625, 0.6816], ["O", 0.3157, 0.5785, 0.786], ["O", 0.8828, 0.6396, 0.3746], ["O", 0.6079, 0.1163, 0.3345], ["Al", 0.5924, 0.6318, 0.5919], ["O", 0.0944, 0.7717, 0.6674], ["Al", 0.1826, 0.0171, 0.305], ["O", 0.8061, 0.2188, 0.249], ["O", 0.2755, 0.5359, 0.4151], ["Al", 0.9494, 0.786, 0.3218], ["O", 0.2344, 0.9339, 0.4257], ["O", 0.0365, 0.9259, 0.2626], ["O", 0.2885, 0.944, 0.3179], ["Be", 0.9649, 0.2524, 0.7629], ["Al", 0.1714, 0.722, 0.7183], ["Al", 0.8245, 0.124, 0.8535], ["O", 0.5183, 0.493, 0.8], ["O", 0.6024, 0.1212, 0.7417], ["Al", 0.6446, 0.2662, 0.3808], ["O", 0.5003, 0.9316, 0.4069], ["Al", 0.7277, 0.1176, 0.701], ["O", 0.1006, 0.1947, 0.6574], ["O", 0.0848, 0.7835, 0.5153], ["O", 0.7526, 0.3767, 0.6327], ["O", 0.8083, 0.9779, 0.5751], ["O", 0.7775, 0.9678, 0.4099], ["Be", 0.1519, 0.5338, 0.7708], ["O", 0.952, 0.2841, 0.6008], ["O", 0.8528, 0.1751, 0.3388], ["O", 0.2719, 0.4007, 0.8738], ["Al", 0.8877, 0.5769, 0.7758], ["O", 0.9091, 0.243, 0.7058], ["O", 0.6757, 0.6807, 0.4386], ["H", 0.8549, 0.6105, 0.2228], ["H", 0.7443, 0.1766, 0.2194], ["H", 0.3781, 0.2575, 0.2881], ["H", 0.5126, 0.6766, 0.229], ["H", 0.5227, 0.2685, 0.8443], ["H", 0.7815, 0.3039, 0.8567], ["H", 0.3318, 0.8392, 0.894], ["H", 0.698, 0.9695, 0.9234]]}, "structure_after_r2scan": {"lattice_angstrom": [[11.0, 0.0, 0.0], [-5.5, 9.526, 0.0], [0.0, 0.0, 25.048]], "sites_fractional": [["Mo", 0.0881, 0.6155, 0.0652], ["S", 0.7546, 0.282, 0.0028], ["S", 0.7542, 0.2839, 0.1272], ["Mo", 0.2545, 0.949, 0.0658], ["S", 0.9217, 0.6162, 0.0026], ["S", 0.9221, 0.6155, 0.1269], ["Mo", 0.0877, 0.1154, 0.0661], ["S", 0.7545, 0.7828, 0.0035], ["S", 0.7556, 0.781, 0.1283], ["Mo", 0.2543, 0.4487, 0.0655], ["S", 0.9196, 0.1133, 0.0045], ["S", 0.9215, 0.1163, 0.1288], ["Mo", 0.4206, 0.7819, 0.0661], ["S", 0.088, 0.4485, 0.003], ["S", 0.0876, 0.4488, 0.1279], ["Mo", 0.4206, 0.2823, 0.065], ["S", 0.0885, 0.9498, 0.0032], ["S", 0.0878, 0.9486, 0.1281], ["Mo", 0.5875, 0.6154, 0.0656], ["S", 0.253, 0.2814, 0.0032], ["S", 0.2551, 0.2826, 0.1281], ["Mo", 0.7545, 0.9484, 0.067], ["S", 0.4209, 0.6161, 0.0034], ["S", 0.4205, 0.6147, 0.1281], ["Mo", 0.5878, 0.116, 0.0656], ["S", 0.2547, 0.7826, 0.0037], ["S", 0.2535, 0.7818, 0.1283], ["Mo", 0.7542, 0.4497, 0.0649], ["S", 0.421, 0.1151, 0.003], ["S", 0.4213, 0.1165, 0.1279], ["Mo", 0.9219, 0.7826, 0.0653], ["S", 0.5871, 0.4496, 0.0025], ["S", 0.5866, 0.4478, 0.1273], ["Mo", 0.9211, 0.2821, 0.0655], ["S", 0.588, 0.9483, 0.0045], ["S", 0.5873, 0.9495, 0.1288], ["Al", 0.9529, 0.156, 0.5572], ["O", 0.0679, 0.0369, 0.4589], ["Be", 0.1255, 0.0757, 0.6779], ["O", 0.6405, 0.414, 0.4192], ["O", 0.0758, 0.3919, 0.798], ["Al", 0.5425, 0.8416, 0.8589], ["O", 0.3994, 0.8019, 0.897], ["O", 0.067, 0.9544, 0.3595], ["O", 0.6002, 0.7025, 0.2428], ["Be", 0.678, 0.2576, 0.7855], ["O", 0.7556, 0.9761, 0.718], ["Al", 0.4282, 0.3753, 0.5276], ["O", 0.0484, 0.1869, 0.2638], ["Al", 0.3736, 0.6006, 0.7176], ["O", 0.1138, 0.1655, 0.5563], ["O", 0.7527, 0.2275, 0.8378], ["O", 0.5138, 0.1634, 0.6097], ["Be", 0.4981, 0.4448, 0.6763], ["Be", 0.0175, 0.2653, 0.6575], ["Be", 0.4003, 0.8991, 0.5509], ["Al", 0.1029, 0.7805, 0.5875], ["O", 0.2766, 0.0583, 0.5238], ["Be", 0.4772, 0.319, 0.4055], ["Be", 0.1226, 0.9686, 0.417], ["Be", 0.1947, 0.2871, 0.282], ["Al", 0.1209, 0.3543, 0.8612], ["O", 0.5657, 0.3833, 0.714], ["Be", 0.8876, 0.1457, 0.2755], ["O", 0.5308, 0.7592, 0.7105], ["O", 0.2091, 0.589, 0.7076], ["Be", 0.9968, 0.3079, 0.3643], ["O", 0.0514, 0.7006, 0.2994], ["Al", 0.6525, 0.8626, 0.6593], ["O", 0.2919, 0.2982, 0.4823], ["O", 0.5217, 0.4423, 0.2978], ["O", 0.3515, 0.846, 0.496], ["O", 0.5508, 0.7688, 0.6019], ["O", 0.5906, 0.8228, 0.4822], ["Be", 0.2071, 0.2349, 0.6048], ["Al", 0.8975, 0.4066, 0.5861], ["O", 0.0043, 0.9536, 0.7139], ["Be", 0.8506, 0.853, 0.5857], ["Al", 0.658, 0.5801, 0.2677], ["O", 0.2991, 0.8996, 0.5989], ["Be", 0.7276, 0.4103, 0.5005], ["Be", 0.7651, 0.2442, 0.3051], ["O", 0.588, 0.3679, 0.5303], ["O", 0.983, 0.8422, 0.6036], ["O", 0.6545, 0.0342, 0.6464], ["O", 0.0507, 0.4659, 0.3533], ["O", 0.5433, 0.2682, 0.808], ["O", 0.0754, 0.2613, 0.4044], ["Al", 0.9312, 0.7917, 0.6716], ["Be", 0.2399, 0.903, 0.4872], ["O", 0.3006, 0.7134, 0.3184], ["O", 0.8589, 0.6345, 0.7123], ["O", 0.2449, 0.0583, 0.6546], ["O", 0.9767, 0.2432, 0.8956], ["Be", 0.2684, 0.9302, 0.666], ["O", 0.499, 0.5556, 0.5322], ["O", 0.7412, 0.2172, 0.4273], ["O", 0.4669, 0.1808, 0.3917], ["Be", 0.4683, 0.8575, 0.4594], ["Be", 0.6197, 0.6769, 0.4965], ["Al", 0.3337, 0.094, 0.59], ["O", 0.7968, 0.4066, 0.7581], ["O", 0.9981, 0.5873, 0.575], ["Al", 0.771, 0.5938, 0.4256], ["Be", 0.9796, 0.0256, 0.2559], ["O", 0.8217, 0.9807, 0.2608], ["O", 0.8017, 0.3298, 0.5265], ["O", 0.9024, 0.168, 0.4919], ["Be", 0.8104, 0.2366, 0.4815], ["O", 0.7537, 0.5388, 0.2242], ["Be", 0.1845, 0.1271, 0.5044], ["O", 0.8414, 0.562, 0.4843], ["Al", 0.8837, 0.9664, 0.756], ["Be", 0.9777, 0.6408, 0.5155], ["Be", 0.6945, 0.8344, 0.4349], ["Be", 0.4878, 0.977, 0.7526], ["Be", 0.4016, 0.4282, 0.3302], ["O", 0.3803, 0.3664, 0.386], ["O", 0.7358, 0.75, 0.5439], ["O", 0.6029, 0.4991, 0.6269], ["O", 0.7459, 0.8177, 0.786], ["Al", 0.7445, 0.4533, 0.6969], ["Al", 0.256, 0.3763, 0.4261], ["O", 0.0872, 0.6465, 0.7779], ["Be", 0.5367, 0.3819, 0.7738], ["Be", 0.583, 0.0728, 0.6039], ["O", 0.564, 0.6917, 0.8628], ["Al", 0.4143, 0.5392, 0.8358], ["O", 0.2692, 0.4329, 0.3087], ["Be", 0.7343, 0.8277, 0.2702], ["O", 0.786, 0.389, 0.331], ["Al", 0.6978, 0.0676, 0.382], ["O", 0.7849, 0.7381, 0.3015], ["O", 0.564, 0.9917, 0.5531], ["O", 0.546, 0.9045, 0.7943], ["O", 0.3434, 0.9034, 0.7201], ["O", 0.2836, 0.2043, 0.2849], ["Al", 0.9599, 0.1011, 0.4364], ["O", 0.764, 0.7847, 0.6477], ["Al", 0.3915, 0.9978, 0.3814], ["Al", 0.2406, 0.5561, 0.3488], ["O", 0.8271, 0.6323, 0.8283], ["O", 0.9268, 0.1182, 0.796], ["Al", 0.6484, 0.89, 0.5485], ["Al", 0.6902, 0.6639, 0.8232], ["Be", 0.2196, 0.7838, 0.3073], ["Al", 0.9485, 0.5443, 0.3386], ["O", 0.3647, 0.2823, 0.5906], ["Al", 0.5966, 0.3444, 0.5997], ["O", 0.7143, 0.975, 0.8853], ["Be", 0.6269, 0.8502, 0.7573], ["O", 0.3822, 0.4695, 0.6863], ["O", 0.3324, 0.5911, 0.7885], ["O", 0.8992, 0.6539, 0.3765], ["O", 0.6234, 0.1318, 0.3337], ["Al", 0.6059, 0.6412, 0.592], ["O", 0.1105, 0.7821, 0.669], ["Al", 0.1925, 0.0257, 0.3047], ["O", 0.8208, 0.2325, 0.2485], ["O", 0.2905, 0.5441, 0.4138], ["Al", 0.9598, 0.794, 0.3209], ["O", 0.2423, 0.9381, 0.4257], ["O", 0.0462, 0.933, 0.2627], ["O", 0.297, 0.9504, 0.318], ["Be", 0.9815, 0.264, 0.7643], ["Al", 0.1875, 0.733, 0.72], ["Al", 0.8416, 0.1341, 0.8551], ["O", 0.5358, 0.5047, 0.8015], ["O", 0.6202, 0.1324, 0.7434], ["Al", 0.6554, 0.2791, 0.3798], ["O", 0.5129, 0.9424, 0.4064], ["Al", 0.7441, 0.1282, 0.702], ["O", 0.1171, 0.2053, 0.6578], ["O", 0.0967, 0.789, 0.5158], ["O", 0.764, 0.3852, 0.6343], ["O", 0.8233, 0.9884, 0.577], ["O", 0.7892, 0.9788, 0.4092], ["Be", 0.1685, 0.5458, 0.7729], ["O", 0.9667, 0.2935, 0.6022], ["O", 0.866, 0.1858, 0.3379], ["O", 0.2893, 0.412, 0.8753], ["Al", 0.9048, 0.5879, 0.7783], ["O", 0.9259, 0.2544, 0.707], ["O", 0.6911, 0.6937, 0.4392], ["H", 0.8542, 0.5946, 0.2253], ["H", 0.7639, 0.2052, 0.2171], ["H", 0.3868, 0.2652, 0.285], ["H", 0.5066, 0.6878, 0.2409], ["H", 0.5342, 0.2749, 0.8459], ["H", 0.785, 0.305, 0.8625], ["H", 0.3445, 0.8471, 0.8968], ["H", 0.7261, 0.9668, 0.9233]]}, "definitions": "The barrier for holes is the channel's valence edge less the insulator's, and that for electrons is the insulator's conduction edge less the channel's. By our own rule, the glass's valence edge passes over one filled level for every 20 anions, which in oxides usually puts it 0.2 to 0.7 eV under the highest, and with nitrogen can put it further. Its conduction edge passes over up to as many empty levels that are spread over fewer than ten atoms.", "run_times": ["r²SCAN and HSE06 on the channel in our DFT code, 2 runs (3 to 12 atoms): 8 to 30 s each on 16 vCPUs (AMD EPYC, Intel Xeon).", "melt, quench and vibrations of the glass with PET-MAD, 6 runs (135 atoms): 2,128 to 3,064 s each on 4 vCPUs (AMD EPYC).", "r²SCAN relaxation of the glass in our DFT code, 6 runs (135 atoms): 170 to 282 s each on 16 vCPUs (AMD EPYC, Intel Xeon).", "levels of the glass in our DFT code, once with HSE06 and twice with dielectric-dependent PBE0, 6 runs (135 atoms): 142 to 281 s each on 16 vCPUs (AMD EPYC, Intel Xeon).", "melt and quench of the film with PET-MAD, 16 runs (156 atoms): 2,187 to 2,995 s each on 4 vCPUs (AMD EPYC).", "relaxation of the sheet on the film with PET-MAD and D3, 16 runs (192 atoms): 535 to 878 s each on 4 vCPUs (AMD EPYC).", "r²SCAN+rVV10 relaxation of the stack in our DFT code, 16 runs (192 atoms): 55 to 105 s each on 16 vCPUs (AMD EPYC, Intel Xeon)."]}